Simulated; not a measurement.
{"formula": "BaI2", "space_group": "Pnma", "property": "relaxed structure and ground state", "method": {"name": "LAK", "program": "VASP 6.6.1", "in_general": "The crystal is relaxed with density functional theory in VASP, a plane-wave PAW code, using LAK, a meta-GGA functional, with spin. DFT starts from a learned potential's guess (PET-MAD or PET-OMat) where that lies near the starting structure, and from the starting structure too where the guess goes far. A few collinear magnetic orders are tried wherever a moment survives, and the relaxation keeps the starting symmetry unless such an order lowers it. All this is at 0 K, for perfectly ordered crystals, without zero-point energy, spin–orbit coupling, a Hubbard U or long-range dispersion forces. VASP gives the energies, forces and stresses, and our own optimiser moves the atoms and the cell, with the stress corrected for the finite cutoff.", "caveats": ["Spin–orbit coupling, which is left out, may narrow this gap. In our tests on 207 iodides, pooled over methods from PBE and r²SCAN to hybrids and G₀W₀, it took 0.2 eV off the gap in the median, and up to 0.5."]}, "values": {"volume_Å3_per_atom": 44.86, "density_g_per_cm3": 4.83, "formation_energy_eV_per_atom": -2.014, "band_gap_eV": 3.91, "least_direct_gap_eV": 3.93, "magnetic_order": "none"}, "structure": {"cell": {"a": 9.082, "b": 5.438, "c": 10.9}, "sites": [["Ba", "4c", 0.2464, 0.25, 0.1146], ["I", "4c", 0.0226, 0.25, 0.8345], ["I", "4c", 0.1427, 0.25, 0.4268]], "relaxed_in": "LAK", "starting_structure": "a measured one from the Crystallography Open Database", "before_relaxation": {"space_group": "Pnma", "cell": {"a": 8.922, "b": 5.304, "c": 10.695}, "sites": [["Ba", "4c", 0.2366, 0.25, 0.1215], ["I", "4c", 0.029, 0.25, 0.8387], ["I", "4c", 0.1393, 0.25, 0.4265]]}}, "measured": ["Measured at an unlisted temperature: a = 8.922 Å, b = 5.304 Å and c = 10.695 Å (Brackett et al., Journal of Physical Chemistry 67, 2132, 1963; COD 1527184). The relaxed volume is 6.4% larger. In the measured cell, the relaxed fractional coordinates put every atom within 0.12 Å of its measured place."], "notes_on_the_results": {"notes": ["Relaxed BaI₂: space group Pnma, 12 atoms in the primitive cell, 44.86 Å³ per atom, 4.83 g/cm³", "Neighbours: Ba has 9 I (7 at 3.53 to 3.70 and 2 at 4.19 Å). I1 has 5 Ba (1 at 3.67, 2 at 3.70 and 2 at 4.19 Å). I2 has 4 Ba (1 at 3.53, 2 at 3.55 and 1 at 3.63 Å).", "Formation energy: −2.014 eV per atom, from bcc Ba (space group Im-3m) and solid I₂ (space group Cmce).", "Magnetism: no moments survive from a start with parallel spins.", "Band gap (LAK): 3.91 eV, indirect, from a point near k = (0.33, 0.22, 0) to Γ. The least direct gap is 3.93 eV, at Γ. Spin–orbit coupling, which is left out, may narrow this gap. In our tests on 207 iodides, pooled over methods from PBE and r²SCAN to hybrids and G₀W₀, it took 0.2 eV off the gap in the median, and up to 0.5. Here k is in the reciprocal axes of the conventional cell."]}, "run_times": {"this_calculation": ["VASP, LAK single point (12 atoms, 12 k-points, spin-polarised, light settings): 3.4 min on 4 vCPUs (AMD EPYC).", "The learned potential PET-OMat, finite-difference Hessian to precondition DFT's relaxation, 2 runs (12 atoms): 9 to 10 s each on 4 vCPUs (AMD EPYC).", "VASP, LAK relaxation (12 atoms, 12 k-points, 4 steps): 6.8 min on 4 vCPUs (AMD EPYC).", "VASP, LAK relaxation (12 atoms, 54 k-points, 3 steps): 3.7 min on 16 vCPUs (AMD EPYC).", "VASP, LAK single point with band energies (12 atoms, 24 k-points, bands at 72 k-points): 8.0 min on 16 vCPUs (AMD EPYC).", "Together these used 3.8 vCPU-hours."]}}